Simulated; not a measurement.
{"series": "A molecule breaks one of a surface atom's bonds (the proton's relay: none; the surface: β-Si₃N₄(0001) with 6.0 OH and 6.0 NH per nm²; the site: 1; the bond: to *N (a back bond); the atom's end groups: F; the atom's bonds to the solid: 3)", "what_changes": "the etchant", "about": "These values are gathered from the members' own records, and the series may have further members that aren't given here. A pair of members is compared in the methods that have both. The methods disagree on it if two put it in opposite orders, each by more than any stated margin, and it's otherwise too close to tell if one is within that margin. Signs are counted likewise. A percentage is null where the mean size is within the margin. Agreement between methods doesn't show that they're right.", "quantities": [{"quantity": "the barrier from the lowest earlier minimum on the surface to the saddle, in eV", "methods_and_checks": ["Plane-wave PAW DFT on slabs in VASP 6.6.1, with no zero-point terms. A learned potential proposed the structures, r²SCAN+rVV10 converged them, and any other method is a single point on those. Where 17 saddles from the same search were set against experiments, mostly for small molecules on silicon and metals, r²SCAN+rVV10's energy from the gas was off by 0.38 eV on average (70% of their mean size), and too low in 16. Against seven measured activation energies of eliminations from silanes, halodisilanes and germanes in the gas, r²SCAN+rVV10 with zero-point terms was off by 0.18 eV on average (8%), and missed our mark on the changes between like reactions (0.28 eV off, or about 100% of their mean size). On those molecules ωB97M-V (7%) and CCSD(T) (5%) met our marks. The highest step of one atom's removal didn't predict the measured activation energies of eight whole etches of Si and SiO₂, and missed our mark. Three of those, all by halogens or their atoms, had a stage for which no path to a stable product was found, and the other five were off by 0.8 eV on average (about 80%). These checks, and any counts of repeated searches, are from calculations in our DFT code, another code. The quickest 26 of 28 steps that were searched afresh in both codes had the same sort of outcome, though in one a search found only a part of the path. Their r²SCAN+rVV10 barriers and other energies differed by a mean 0.018 eV (under 2%), and by at most 0.05 eV but for two reaction energies (0.13 and 0.28 eV), whose searches probably found different products. The other 2 weren't compared. RPBE has no dispersion term, so can put a state that dispersion binds, as it does a large adsorbed molecule, far too high. The methods' agreement is therefore also counted without it. A value “on a cluster” is a hybrid's on the slab, corrected to the named method on a cluster that is cut from it, and so isn't independent of that hybrid's."], "members": [{"member": "HCl", "note": "Its own record lists a doubt. It counts from an adsorbed form off the path, in which the gas lies 5.2 Å from the nearest of the surface's reacting atoms, and 0.20 eV of it in r²SCAN+rVV10 is only the rise from there to the path's start.", "r²SCAN+rVV10": 1.61, "CCSD(T) on a cluster": 1.79, "HSE06-D3(BJ)": 1.64, "rev-vdW-DF2": 1.61, "RPBE": 2.0, "ωB97M-V on a cluster": 1.62}, {"member": "HF", "note": "Its own record lists a doubt. Its saddle is very loose, or another motion's.", "r²SCAN+rVV10": 1.27, "CCSD(T) on a cluster": 1.42, "HSE06-D3(BJ)": 1.41, "rev-vdW-DF2": 1.28, "RPBE": 1.45, "ωB97M-V on a cluster": 1.34}, {"member": "H₂O", "note": "Only a later part of the step has a saddle."}], "agreement": {"margin": 0.03, "all methods but CCSD(T) on a cluster and RPBE and ωB97M-V on a cluster": {"on_each_member's_sign": {"agree": 2, "disagree": 0}, "on_each_pair's_order": {"agree": 1, "disagree": 0}}, "all methods": {"on_each_member's_sign": {"agree": 2, "disagree": 0}, "on_each_pair's_order": {"agree": 1, "disagree": 0}}, "HSE06-D3(BJ) against r²SCAN+rVV10": {"on_each_member's_sign": {"agree": 2, "disagree": 0}, "on_each_pair's_order": {"agree": 1, "disagree": 0}, "mean_difference": 0.085, "mean_absolute_difference_as_percent_of_the_mean_size": 5.9, "mean_absolute_difference_in_changes_between_members_as_percent_of_their_mean_size": 32.4}, "rev-vdW-DF2 against r²SCAN+rVV10": {"on_each_member's_sign": {"agree": 2, "disagree": 0}, "on_each_pair's_order": {"agree": 1, "disagree": 0}, "mean_difference": 0.005, "mean_absolute_difference_as_percent_of_the_mean_size": 0.3, "mean_absolute_difference_in_changes_between_members_as_percent_of_their_mean_size": 2.9}, "CCSD(T) on a cluster against r²SCAN+rVV10": {"on_each_member's_sign": {"agree": 2, "disagree": 0}, "on_each_pair's_order": {"agree": 1, "disagree": 0}, "mean_difference": 0.165, "mean_absolute_difference_as_percent_of_the_mean_size": 11.5, "mean_absolute_difference_in_changes_between_members_as_percent_of_their_mean_size": 8.8}, "RPBE against r²SCAN+rVV10": {"on_each_member's_sign": {"agree": 2, "disagree": 0}, "on_each_pair's_order": {"agree": 1, "disagree": 0}, "mean_difference": 0.285, "mean_absolute_difference_as_percent_of_the_mean_size": 19.8, "mean_absolute_difference_in_changes_between_members_as_percent_of_their_mean_size": 61.8}, "ωB97M-V on a cluster against r²SCAN+rVV10": {"on_each_member's_sign": {"agree": 2, "disagree": 0}, "on_each_pair's_order": {"agree": 1, "disagree": 0}, "mean_difference": 0.04, "mean_absolute_difference_as_percent_of_the_mean_size": 2.8, "mean_absolute_difference_in_changes_between_members_as_percent_of_their_mean_size": 17.6}}}, {"quantity": "the largest rise on the whole way from the reactants to the products, any desorption included, in eV", "methods_and_checks": ["Plane-wave PAW DFT on slabs in VASP 6.6.1, with no zero-point terms. A learned potential proposed the structures, r²SCAN+rVV10 converged them, and any other method is a single point on those. Where 17 saddles from the same search were set against experiments, mostly for small molecules on silicon and metals, r²SCAN+rVV10's energy from the gas was off by 0.38 eV on average (70% of their mean size), and too low in 16. Against seven measured activation energies of eliminations from silanes, halodisilanes and germanes in the gas, r²SCAN+rVV10 with zero-point terms was off by 0.18 eV on average (8%), and missed our mark on the changes between like reactions (0.28 eV off, or about 100% of their mean size). On those molecules ωB97M-V (7%) and CCSD(T) (5%) met our marks. The highest step of one atom's removal didn't predict the measured activation energies of eight whole etches of Si and SiO₂, and missed our mark. Three of those, all by halogens or their atoms, had a stage for which no path to a stable product was found, and the other five were off by 0.8 eV on average (about 80%). These checks, and any counts of repeated searches, are from calculations in our DFT code, another code. The quickest 26 of 28 steps that were searched afresh in both codes had the same sort of outcome, though in one a search found only a part of the path. Their r²SCAN+rVV10 barriers and other energies differed by a mean 0.018 eV (under 2%), and by at most 0.05 eV but for two reaction energies (0.13 and 0.28 eV), whose searches probably found different products. The other 2 weren't compared. RPBE has no dispersion term, so can put a state that dispersion binds, as it does a large adsorbed molecule, far too high. The methods' agreement is therefore also counted without it. A value “on a cluster” is a hybrid's on the slab, corrected to the named method on a cluster that is cut from it, and so isn't independent of that hybrid's."], "members": [{"member": "HCl", "note": "Its own record lists a doubt. It counts from an adsorbed form off the path, in which the gas lies 5.2 Å from the nearest of the surface's reacting atoms, and 0.20 eV of it in r²SCAN+rVV10 is only the rise from there to the path's start.", "r²SCAN+rVV10": 1.61, "CCSD(T) on a cluster": 1.79, "HSE06-D3(BJ)": 1.64, "rev-vdW-DF2": 1.61, "RPBE": 2.0, "ωB97M-V on a cluster": 1.62}, {"member": "HF", "note": "Its own record lists a doubt. Its saddle is very loose, or another motion's.", "r²SCAN+rVV10": 1.27, "CCSD(T) on a cluster": 1.42, "HSE06-D3(BJ)": 1.41, "rev-vdW-DF2": 1.28, "RPBE": 1.45, "ωB97M-V on a cluster": 1.34}, {"member": "H₂O", "note": "Only a later part of the step has a saddle."}], "agreement": {"margin": 0.03, "all methods but CCSD(T) on a cluster and RPBE and ωB97M-V on a cluster": {"on_each_member's_sign": {"agree": 2, "disagree": 0}, "on_each_pair's_order": {"agree": 1, "disagree": 0}}, "all methods": {"on_each_member's_sign": {"agree": 2, "disagree": 0}, "on_each_pair's_order": {"agree": 1, "disagree": 0}}, "HSE06-D3(BJ) against r²SCAN+rVV10": {"on_each_member's_sign": {"agree": 2, "disagree": 0}, "on_each_pair's_order": {"agree": 1, "disagree": 0}, "mean_difference": 0.085, "mean_absolute_difference_as_percent_of_the_mean_size": 5.9, "mean_absolute_difference_in_changes_between_members_as_percent_of_their_mean_size": 32.4}, "rev-vdW-DF2 against r²SCAN+rVV10": {"on_each_member's_sign": {"agree": 2, "disagree": 0}, "on_each_pair's_order": {"agree": 1, "disagree": 0}, "mean_difference": 0.005, "mean_absolute_difference_as_percent_of_the_mean_size": 0.3, "mean_absolute_difference_in_changes_between_members_as_percent_of_their_mean_size": 2.9}, "CCSD(T) on a cluster against r²SCAN+rVV10": {"on_each_member's_sign": {"agree": 2, "disagree": 0}, "on_each_pair's_order": {"agree": 1, "disagree": 0}, "mean_difference": 0.165, "mean_absolute_difference_as_percent_of_the_mean_size": 11.5, "mean_absolute_difference_in_changes_between_members_as_percent_of_their_mean_size": 8.8}, "RPBE against r²SCAN+rVV10": {"on_each_member's_sign": {"agree": 2, "disagree": 0}, "on_each_pair's_order": {"agree": 1, "disagree": 0}, "mean_difference": 0.285, "mean_absolute_difference_as_percent_of_the_mean_size": 19.8, "mean_absolute_difference_in_changes_between_members_as_percent_of_their_mean_size": 61.8}, "ωB97M-V on a cluster against r²SCAN+rVV10": {"on_each_member's_sign": {"agree": 2, "disagree": 0}, "on_each_pair's_order": {"agree": 1, "disagree": 0}, "mean_difference": 0.04, "mean_absolute_difference_as_percent_of_the_mean_size": 2.8, "mean_absolute_difference_in_changes_between_members_as_percent_of_their_mean_size": 17.6}}}, {"quantity": "the saddle's energy from the gas, in eV", "methods_and_checks": ["Plane-wave PAW DFT on slabs in VASP 6.6.1, with no zero-point terms. A learned potential proposed the structures, r²SCAN+rVV10 converged them, and any other method is a single point on those. Where 17 saddles from the same search were set against experiments, mostly for small molecules on silicon and metals, r²SCAN+rVV10's energy from the gas was off by 0.38 eV on average (70% of their mean size), and too low in 16. Against seven measured activation energies of eliminations from silanes, halodisilanes and germanes in the gas, r²SCAN+rVV10 with zero-point terms was off by 0.18 eV on average (8%), and missed our mark on the changes between like reactions (0.28 eV off, or about 100% of their mean size). On those molecules ωB97M-V (7%) and CCSD(T) (5%) met our marks. The highest step of one atom's removal didn't predict the measured activation energies of eight whole etches of Si and SiO₂, and missed our mark. Three of those, all by halogens or their atoms, had a stage for which no path to a stable product was found, and the other five were off by 0.8 eV on average (about 80%). These checks, and any counts of repeated searches, are from calculations in our DFT code, another code. The quickest 26 of 28 steps that were searched afresh in both codes had the same sort of outcome, though in one a search found only a part of the path. Their r²SCAN+rVV10 barriers and other energies differed by a mean 0.018 eV (under 2%), and by at most 0.05 eV but for two reaction energies (0.13 and 0.28 eV), whose searches probably found different products. The other 2 weren't compared. RPBE has no dispersion term, so can put a state that dispersion binds, as it does a large adsorbed molecule, far too high. The methods' agreement is therefore also counted without it. A value “on a cluster” is a hybrid's on the slab, corrected to the named method on a cluster that is cut from it, and so isn't independent of that hybrid's."], "members": [{"member": "HCl", "note": "Its own record lists a doubt.", "r²SCAN+rVV10": 1.23, "CCSD(T) on a cluster": 1.44, "HSE06-D3(BJ)": 1.28, "rev-vdW-DF2": 1.27, "RPBE": 1.96, "ωB97M-V on a cluster": 1.27}, {"member": "HF", "note": "Its own record lists a doubt. Its saddle is very loose, or another motion's.", "r²SCAN+rVV10": 0.65, "CCSD(T) on a cluster": 0.91, "HSE06-D3(BJ)": 0.85, "rev-vdW-DF2": 0.7, "RPBE": 1.15, "ωB97M-V on a cluster": 0.8}, {"member": "H₂O", "note": "Only a later part of the step has a saddle."}], "agreement": {"margin": 0.03, "all methods but CCSD(T) on a cluster and RPBE and ωB97M-V on a cluster": {"on_each_member's_sign": {"agree": 2, "disagree": 0}, "on_each_pair's_order": {"agree": 1, "disagree": 0}}, "all methods": {"on_each_member's_sign": {"agree": 2, "disagree": 0}, "on_each_pair's_order": {"agree": 1, "disagree": 0}}, "HSE06-D3(BJ) against r²SCAN+rVV10": {"on_each_member's_sign": {"agree": 2, "disagree": 0}, "on_each_pair's_order": {"agree": 1, "disagree": 0}, "mean_difference": 0.125, "mean_absolute_difference_as_percent_of_the_mean_size": 13.3, "mean_absolute_difference_in_changes_between_members_as_percent_of_their_mean_size": 25.9}, "rev-vdW-DF2 against r²SCAN+rVV10": {"on_each_member's_sign": {"agree": 2, "disagree": 0}, "on_each_pair's_order": {"agree": 1, "disagree": 0}, "mean_difference": 0.045, "mean_absolute_difference_as_percent_of_the_mean_size": 4.8, "mean_absolute_difference_in_changes_between_members_as_percent_of_their_mean_size": 1.7}, "CCSD(T) on a cluster against r²SCAN+rVV10": {"on_each_member's_sign": {"agree": 2, "disagree": 0}, "on_each_pair's_order": {"agree": 1, "disagree": 0}, "mean_difference": 0.235, "mean_absolute_difference_as_percent_of_the_mean_size": 25.0, "mean_absolute_difference_in_changes_between_members_as_percent_of_their_mean_size": 8.6}, "RPBE against r²SCAN+rVV10": {"on_each_member's_sign": {"agree": 2, "disagree": 0}, "on_each_pair's_order": {"agree": 1, "disagree": 0}, "mean_difference": 0.615, "mean_absolute_difference_as_percent_of_the_mean_size": 65.4, "mean_absolute_difference_in_changes_between_members_as_percent_of_their_mean_size": 39.7}, "ωB97M-V on a cluster against r²SCAN+rVV10": {"on_each_member's_sign": {"agree": 2, "disagree": 0}, "on_each_pair's_order": {"agree": 1, "disagree": 0}, "mean_difference": 0.095, "mean_absolute_difference_as_percent_of_the_mean_size": 10.1, "mean_absolute_difference_in_changes_between_members_as_percent_of_their_mean_size": 19.0}}}, {"quantity": "the adsorption energy, in eV", "methods_and_checks": ["Plane-wave PAW DFT on slabs in VASP 6.6.1, with no zero-point terms. A learned potential proposed the structures, r²SCAN+rVV10 converged them, and any other method is a single point on those. Where 17 saddles from the same search were set against experiments, mostly for small molecules on silicon and metals, r²SCAN+rVV10's energy from the gas was off by 0.38 eV on average (70% of their mean size), and too low in 16. Against seven measured activation energies of eliminations from silanes, halodisilanes and germanes in the gas, r²SCAN+rVV10 with zero-point terms was off by 0.18 eV on average (8%), and missed our mark on the changes between like reactions (0.28 eV off, or about 100% of their mean size). On those molecules ωB97M-V (7%) and CCSD(T) (5%) met our marks. The highest step of one atom's removal didn't predict the measured activation energies of eight whole etches of Si and SiO₂, and missed our mark. Three of those, all by halogens or their atoms, had a stage for which no path to a stable product was found, and the other five were off by 0.8 eV on average (about 80%). These checks, and any counts of repeated searches, are from calculations in our DFT code, another code. The quickest 26 of 28 steps that were searched afresh in both codes had the same sort of outcome, though in one a search found only a part of the path. Their r²SCAN+rVV10 barriers and other energies differed by a mean 0.018 eV (under 2%), and by at most 0.05 eV but for two reaction energies (0.13 and 0.28 eV), whose searches probably found different products. The other 2 weren't compared. RPBE has no dispersion term, so can put a state that dispersion binds, as it does a large adsorbed molecule, far too high. The methods' agreement is therefore also counted without it. A value “on a cluster” is a hybrid's on the slab, corrected to the named method on a cluster that is cut from it, and so isn't independent of that hybrid's."], "members": [{"member": "HCl", "note": "Its own record lists a doubt.", "r²SCAN+rVV10": -0.38, "CCSD(T) on a cluster": -0.35, "HSE06-D3(BJ)": -0.36, "rev-vdW-DF2": -0.34, "RPBE": -0.03, "ωB97M-V on a cluster": -0.35}, {"member": "HF", "note": "Its own record lists a doubt.", "r²SCAN+rVV10": -0.63, "CCSD(T) on a cluster": -0.51, "HSE06-D3(BJ)": -0.56, "rev-vdW-DF2": -0.58, "RPBE": -0.3, "ωB97M-V on a cluster": -0.54}, {"member": "H₂O", "note": "Its own record lists a doubt. Its path starts with one bond already parted, for which no saddle was located.", "r²SCAN+rVV10": -0.58, "CCSD(T) on a cluster": -0.51, "HSE06-D3(BJ)": -0.53, "rev-vdW-DF2": -0.52, "RPBE": -0.17, "ωB97M-V on a cluster": -0.52}], "agreement": {"margin": 0.03, "all methods but CCSD(T) on a cluster and RPBE and ωB97M-V on a cluster": {"on_each_member's_sign": {"agree": 3, "disagree": 0}, "on_each_pair's_order": {"agree": 2, "disagree": 0, "too_close_to_tell": 1}}, "all methods": {"on_each_member's_sign": {"agree": 2, "disagree": 0, "too_close_to_tell": 1}, "on_each_pair's_order": {"agree": 2, "disagree": 0, "too_close_to_tell": 1}}, "HSE06-D3(BJ) against r²SCAN+rVV10": {"on_each_member's_sign": {"agree": 3, "disagree": 0}, "on_each_pair's_order": {"agree": 2, "disagree": 0, "too_close_to_tell": 1}, "mean_difference": 0.0467, "mean_absolute_difference_as_percent_of_the_mean_size": 8.8, "mean_absolute_difference_in_changes_between_members_as_percent_of_their_mean_size": 20.0}, "rev-vdW-DF2 against r²SCAN+rVV10": {"on_each_member's_sign": {"agree": 3, "disagree": 0}, "on_each_pair's_order": {"agree": 3, "disagree": 0}, "mean_difference": 0.05, "mean_absolute_difference_as_percent_of_the_mean_size": 9.4, "mean_absolute_difference_in_changes_between_members_as_percent_of_their_mean_size": 8.0}, "CCSD(T) on a cluster against r²SCAN+rVV10": {"on_each_member's_sign": {"agree": 3, "disagree": 0}, "on_each_pair's_order": {"agree": 2, "disagree": 0, "too_close_to_tell": 1}, "mean_difference": 0.0733, "mean_absolute_difference_as_percent_of_the_mean_size": 13.8, "mean_absolute_difference_in_changes_between_members_as_percent_of_their_mean_size": 36.0}, "RPBE against r²SCAN+rVV10": {"on_each_member's_sign": {"agree": 2, "disagree": 0, "too_close_to_tell": 1}, "on_each_pair's_order": {"agree": 3, "disagree": 0}, "mean_difference": 0.363, "mean_absolute_difference_as_percent_of_the_mean_size": 68.6, "mean_absolute_difference_in_changes_between_members_as_percent_of_their_mean_size": 32.0}, "ωB97M-V on a cluster against r²SCAN+rVV10": {"on_each_member's_sign": {"agree": 3, "disagree": 0}, "on_each_pair's_order": {"agree": 2, "disagree": 0, "too_close_to_tell": 1}, "mean_difference": 0.06, "mean_absolute_difference_as_percent_of_the_mean_size": 11.3, "mean_absolute_difference_in_changes_between_members_as_percent_of_their_mean_size": 24.0}}}, {"quantity": "the reaction energy, in eV", "methods_and_checks": ["Plane-wave PAW DFT on slabs in VASP 6.6.1, with no zero-point terms. A learned potential proposed the structures, r²SCAN+rVV10 converged them, and any other method is a single point on those. Where 17 saddles from the same search were set against experiments, mostly for small molecules on silicon and metals, r²SCAN+rVV10's energy from the gas was off by 0.38 eV on average (70% of their mean size), and too low in 16. Against seven measured activation energies of eliminations from silanes, halodisilanes and germanes in the gas, r²SCAN+rVV10 with zero-point terms was off by 0.18 eV on average (8%), and missed our mark on the changes between like reactions (0.28 eV off, or about 100% of their mean size). On those molecules ωB97M-V (7%) and CCSD(T) (5%) met our marks. The highest step of one atom's removal didn't predict the measured activation energies of eight whole etches of Si and SiO₂, and missed our mark. Three of those, all by halogens or their atoms, had a stage for which no path to a stable product was found, and the other five were off by 0.8 eV on average (about 80%). These checks, and any counts of repeated searches, are from calculations in our DFT code, another code. The quickest 26 of 28 steps that were searched afresh in both codes had the same sort of outcome, though in one a search found only a part of the path. Their r²SCAN+rVV10 barriers and other energies differed by a mean 0.018 eV (under 2%), and by at most 0.05 eV but for two reaction energies (0.13 and 0.28 eV), whose searches probably found different products. The other 2 weren't compared. RPBE has no dispersion term, so can put a state that dispersion binds, as it does a large adsorbed molecule, far too high. The methods' agreement is therefore also counted without it. A value “on a cluster” is a hybrid's on the slab, corrected to the named method on a cluster that is cut from it, and so isn't independent of that hybrid's."], "members": [{"member": "HCl", "note": "Its own record lists a doubt. It's to the lowest product found, which is at another bond or site than the path. The path's own is +1.10 eV in r²SCAN+rVV10. ", "r²SCAN+rVV10": 0.32, "HSE06-D3(BJ)": 0.37, "rev-vdW-DF2": 0.38, "RPBE": 0.72}, {"member": "HF", "note": "Its own record lists a doubt. It's to the lowest product found, which is at another bond or site than the path. The path's own is +0.08 eV in r²SCAN+rVV10.", "r²SCAN+rVV10": -0.28, "HSE06-D3(BJ)": -0.1, "rev-vdW-DF2": -0.14, "RPBE": 0.12}, {"member": "H₂O", "note": "Its own record lists a doubt. It's to the lowest product found, which is at another bond or site than the path. The path's own is +0.37 eV in r²SCAN+rVV10. ", "r²SCAN+rVV10": -0.05, "HSE06-D3(BJ)": 0.09, "rev-vdW-DF2": 0.06, "RPBE": 0.46}], "agreement": {"margin": 0.03, "all methods but RPBE": {"on_each_member's_sign": {"agree": 2, "disagree": 1}, "on_each_pair's_order": {"agree": 3, "disagree": 0}}, "all methods": {"on_each_member's_sign": {"agree": 1, "disagree": 2}, "on_each_pair's_order": {"agree": 3, "disagree": 0}}, "HSE06-D3(BJ) against r²SCAN+rVV10": {"on_each_member's_sign": {"agree": 2, "disagree": 1}, "on_each_pair's_order": {"agree": 3, "disagree": 0}, "mean_difference": 0.123, "mean_absolute_difference_as_percent_of_the_mean_size": 56.9, "mean_absolute_difference_in_changes_between_members_as_percent_of_their_mean_size": 21.7}, "rev-vdW-DF2 against r²SCAN+rVV10": {"on_each_member's_sign": {"agree": 2, "disagree": 1}, "on_each_pair's_order": {"agree": 3, "disagree": 0}, "mean_difference": 0.103, "mean_absolute_difference_as_percent_of_the_mean_size": 47.7, "mean_absolute_difference_in_changes_between_members_as_percent_of_their_mean_size": 13.3}, "RPBE against r²SCAN+rVV10": {"on_each_member's_sign": {"agree": 1, "disagree": 2}, "on_each_pair's_order": {"agree": 3, "disagree": 0}, "mean_difference": 0.437, "mean_absolute_difference_as_percent_of_the_mean_size": 201.5, "mean_absolute_difference_in_changes_between_members_as_percent_of_their_mean_size": 18.3}}}]}